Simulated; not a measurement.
{"material": "amorphous Si₆₇P₂₃Al₁₀ oxide", "nominal_atomic_percent": {"Al": 3.26, "O": 67.37, "P": 7.5, "Si": 21.86}, "how_its_cells_were_made": "The learned potential PET-MAD-S 1.6 cooled 6 melts of about 100 atoms (starting temperature 4200 to 4400 K) at 92 to 97 K/ps, with its pressure corrected to DFT's, to 45% of their starting temperature, and then to 300 K in a few ps. VASP, in r²SCAN+rVV10 without spin, then relaxed each glass's atoms and volume at 0 K. Springs kept the hot anions from pairing. So fast a quench leaves more disorder than a real glass has, and the composition may really crystallise or unmix.", "cell": "Number 2 of 6. One cell's values scatter about the glass's.", "atoms_in_the_cell": {"Al": 4, "O": 70, "P": 8, "Si": 22}, "structure": {"method": "A learned potential's quench, last relaxed in r²SCAN+rVV10 by our DFT code.", "cubic_cell_side_angstrom": 11.388, "positions_angstrom": {"Al": [[4.12, 2.48, 11.3], [4.89, 7.39, 6.73], [4.22, 5.29, 2.94], [7.1, 9.12, 2.44]], "O": [[8.65, 3.48, 5.37], [10.55, 9.19, 3.44], [3.73, 1.59, 5.32], [3.55, 5.31, 1.31], [9.28, 10.08, 9.33], [4.66, 3.11, 7.93], [10.76, 0.85, 11.26], [6.02, 6.08, 10.9], [10.5, 5.87, 7.24], [0.3, 10.24, 8.54], [11.06, 1.76, 8.81], [1.28, 6.09, 6.15], [0.69, 7.41, 0.77], [4.54, 0.62, 7.53], [8.4, 10.19, 2.33], [6.32, 3.98, 6.28], [2.56, 4.95, 8.09], [10.49, 1.7, 6.2], [11.05, 6.59, 2.97], [4.45, 10.54, 5.2], [5.64, 8.8, 7.37], [6.77, 8.2, 1.04], [5.41, 3.69, 11.25], [0.3, 9.99, 0.88], [6.81, 10.8, 8.82], [4.09, 1.56, 1.35], [9.5, 3.54, 7.96], [2.59, 3.92, 5.55], [5.02, 5.86, 7.56], [7.46, 7.83, 3.62], [4.38, 8.02, 11.33], [5.77, 6.11, 2.92], [2.61, 3.44, 11.33], [4.37, 3.76, 3.71], [10.69, 7.52, 5.48], [10.01, 3.28, 10.76], [9.18, 11.27, 4.59], [10.2, 8.29, 7.84], [10.03, 5.61, 0.67], [1.47, 8.19, 4.12], [3.76, 8.73, 3.57], [2.09, 9.08, 10.62], [8.02, 5.45, 7.01], [2.34, 2.21, 3.34], [0.82, 6.87, 8.62], [7.55, 5.5, 4.54], [8.65, 1.17, 9.65], [9.17, 5.56, 9.53], [6.54, 4.38, 9.11], [2.46, 1.9, 8.11], [2.27, 5.78, 10.59], [11.13, 10.62, 6.05], [3.33, 11.11, 3.04], [4.34, 1.57, 9.84], [0.57, 3.62, 7.07], [3.39, 7.8, 5.84], [3.11, 6.35, 3.78], [5.69, 10.11, 3.03], [10.61, 0.28, 2.48], [5.75, 7.03, 5.24], [8.77, 0.03, 7.18], [3.36, 7.43, 8.96], [1.57, 0.79, 1.33], [1.08, 4.94, 1.26], [10.88, 8.58, 10.25], [1.16, 8.53, 6.82], [4.38, 9.82, 9.43], [7.76, 4.38, 11.33], [6.52, 8.38, 9.8], [2.28, 10.91, 6.61]], "P": [[6.61, 6.66, 4.07], [3.9, 1.81, 8.39], [4.35, 10.17, 3.7], [2.4, 4.86, 0.43], [10.52, 9.26, 8.92], [6.41, 4.63, 10.64], [7.72, 4.5, 5.78], [2.87, 7.68, 4.44]], "Si": [[10.78, 2.65, 7.46], [0.69, 8.78, 11.33], [3.65, 0.26, 6.2], [11.2, 7.85, 4.04], [2.84, 1.13, 2.24], [5.59, 4.4, 7.7], [8.34, 11.27, 8.71], [2.21, 6.25, 8.98], [1.72, 4.65, 6.69], [10.12, 1.78, 10.12], [9.33, 4.72, 10.9], [5.97, 7.72, 11.17], [9.87, 0.23, 5.99], [0.93, 10.07, 6.97], [5.86, 9.48, 8.79], [0.1, 0.17, 1.14], [3.52, 8.61, 10.08], [9.67, 10.55, 3.22], [11.34, 6.16, 1.45], [0.14, 7.14, 6.95], [9.35, 5.15, 7.96], [3.27, 2.91, 4.5]]}}, "density": {"method": "The volume that VASP's r²SCAN+rVV10 gave after the learned potential's quench.", "known_error": "It was 4% from the measured density (root mean square) in 45 oxide glasses and dense films.", "g_per_cm3": 2.35}, "thermal_conductivity": {"method": "Calculated by the harmonic theory of Allen and Feldman, in r²SCAN+rVV10 without spin, by our plane-wave PAW DFT code. That relaxed the cell's atoms again at its volume, to 0.003 eV/Å, and found its force constants by perturbation theory, at 500 eV and Γ. They were interpolated to 4×4×4 wavevectors, with the long-ranged forces of the Born charges. A mode's diffusivity sums its couplings to the others by the heat flux, and we gave that sum's delta function a Gaussian's standard deviation of 1.5 meV, which is four spacings of the lower half of the modes. The modes have Bose–Einstein statistics, and the structure is frozen at every temperature. Anharmonicity, the long free paths of sound waves, any electrons' heat and a film's interfaces are left out.", "known_error": "It usually reads low, and it failed its check on films. For about 55 bulk oxide glasses at room temperature, it gave a median 0.8 of the measured value, and 0.65 to 1.1 for eight in ten. About a quarter of those were measured as diffusivities, which we multiplied by our own heat capacities. For 19 oxide and nitride films the median was 0.8 too, but that range was 0.5 to 1.6, and it predicted the changes between one laboratory's films no better than assuming none. In–Zn and In–Ga–Zn oxides read 0.45 to 0.75, and no oxide of Hf or Zr could be checked. Other temperatures are nearly unchecked, and the cold values can be much lower still, as Si₃N₄'s was at 100 K.", "at_300_k_w_per_m_k": 0.88, "along_x_y_and_z_at_300_k_w_per_m_k": [0.752, 0.937, 0.949], "by_temperature_w_per_m_k": {"100 K": 0.431, "150 K": 0.602, "200 K": 0.724, "250 K": 0.812, "300 K": 0.88, "400 K": 0.973, "500 K": 1.03, "600 K": 1.07}}, "dielectric_response": {"method": "Perturbation theory in r²SCAN+rVV10 by our DFT code, on a shifted 2×2×2 mesh, with the ions' part from the harmonic modes at Γ. One soft mode can dominate that part in a cell.", "known_error": "These weren't themselves checked against measurements. In 356 oxide cells both constants were a median 2% above those of a method in VASP, whose static constant erred by about 25% against measured oxides. That one was 1.6 to 1.8 times too high for five of nine films with much La or Zr, and only 0.4 to 0.6 of the four highest measured constants, those of Nb₂O₅, SrTa₂O₆, LaLuO₃ and a bismuth borate.", "electronic_dielectric_constant": 2.21, "static_dielectric_constant": 4.25, "mean_born_charges_e": {"Al": 2.84, "O": -1.6, "P": 3.5, "Si": 3.29}}, "run_times": ["r²SCAN+rVV10 relaxation, perturbation theory with a field and Allen–Feldman sums in our DFT code (104 atoms): 520 s on 16 vCPUs (AMD EPYC)."]}